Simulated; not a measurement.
{"material": "amorphous Al₀.₉Mg₀.₁O₀.₈₈N₀.₃₈ on GaN", "family": "amorphous insulators on GaN and silicon carbide", "design": {"channel": "GaN", "host": "Al", "guest": "Mg", "share": 0.1, "nitrogen": 0.3}, "what": "one cell of amorphous Al₀.₉Mg₀.₁O₀.₈₈N₀.₃₈", "formula": "Al52Mg6N22O51", "method": "Quenched from the melt with the learned potential PET-MAD, which also gave the vibrations, and relaxed with its cell in r²SCAN (our DFT code). The gap with vibrations is from one snapshot, so its difference from the gap at rest is noisy. A gap is at Γ. It passes over one filled level for every 20 anions, and up to as many empty ones that are spread over fewer than ten atoms. The optical permittivity is from r²SCAN in VASP.", "check_against_measurements": {"summary": "Barriers for holes were compared with 18 photoemission values from three groups, mostly of simple oxides on GaN. A change of insulator within one group's values was 0.63 eV off, against 1.03 eV for predicting no change, but among the metal oxides alone it was hardly better than predicting no change. Barriers for electrons failed the same check (1.6 eV off, no better than no change), and oxynitrides, the interface's own dipole and the other properties are unchecked.", "properties": {"barrier for holes": {"bar": "missed, with an error in a change of 0.63 eV, where 0.5 was allowed and predicting no change gives 1.03", "least_change_taken_as_resolved": "0.65 eV"}}, "failed": {"barrier for electrons": "an error in a change of 1.63 eV, against a bar of 0.50 and 1.60 for predicting no change"}}, "known_limit": "Against 12 measured cases on GaN and SiC, ten of this method's conduction edges were within about 0.8 eV, as often high as low. MgO's was about 3 eV too low, and that of an oxide of Al and Ti 1.5 eV too high. So a change in the barrier for electrons between insulators was no better than predicting none.", "caveats": ["By our own rule, a cell is partly crystallised if its cations' strongest Bragg peak is over half a perfect crystal's. Glassy ones have 0.15 to 0.4 of it, and some lie between.", "The hybrid's gaps of these glasses can miss those of real films by about 2 eV either way. Silica's is 9.9 eV against a measured 8.9 (Afanas'ev and Stesmans, 2000), and MgO's barriers on GaN are 2.3 eV for holes and 0.1 for electrons, against a measured 1.2 and 2.8 (Supardan and colleagues, 2019)."], "quench_ps": 13.8, "partly_crystallised": false, "gap_ev": {"r2scan": 3.665, "hse06": 4.565, "dielectric_dependent_pbe0": 5.91, "dielectric_dependent_pbe0_with_vibrations": 5.562}, "cations": {"Al": {"anions_around": 4.212, "median_bond_angstrom": 1.829}, "Mg": {"anions_around": 4.333, "median_bond_angstrom": 2.007}}, "largest_force_left_ev_angstrom": 0.029, "structure_from_learned_potential": {"lattice_angstrom": [[11.462, 0.0, 0.0], [0.0, 11.462, 0.0], [0.0, 0.0, 11.462]], "sites_fractional": [["Al", 0.4771, 0.4282, 0.5394], ["Al", 0.0554, 0.5866, 0.6286], ["Al", 0.6259, 0.8632, 0.0754], ["O", 0.76, 0.3588, 0.7094], ["O", 0.5774, 0.2448, 0.952], ["Al", 0.839, 0.4967, 0.7272], ["Al", 0.4508, 0.6948, 0.1192], ["Al", 0.3845, 0.1391, 0.7683], ["Al", 0.0157, 0.3391, 0.7956], ["O", 0.2898, 0.9365, 0.4653], ["O", 0.5532, 0.6337, 0.0254], ["Al", 0.5751, 0.1712, 0.5582], ["O", 0.6878, 0.4509, 0.0182], ["N", 0.5082, 0.4581, 0.8394], ["O", 0.1157, 0.918, 0.065], ["N", 0.5855, 0.3134, 0.4741], ["N", 0.9115, 0.3209, 0.1351], ["O", 0.3801, 0.873, 0.6766], ["Al", 0.4814, 0.9225, 0.5764], ["O", 0.6178, 0.0204, 0.0649], ["Al", 0.6037, 0.5573, 0.7598], ["O", 0.9724, 0.8693, 0.8857], ["Al", 0.7154, 0.6179, 0.9939], ["N", 0.9069, 0.0661, 0.7267], ["O", 0.9963, 0.0711, 0.4754], ["Al", 0.6219, 0.2675, 0.3195], ["Mg", 0.8723, 0.9096, 0.0208], ["N", 0.7479, 0.5932, 0.8248], ["O", 0.0886, 0.054, 0.2525], ["Al", 0.2507, 0.3037, 0.3441], ["O", 0.4581, 0.0365, 0.8664], ["Mg", 0.0649, 0.1051, 0.6423], ["O", 0.2606, 0.0767, 0.7021], ["Al", 0.7494, 0.0247, 0.6919], ["O", 0.713, 0.7033, 0.5179], ["Mg", 0.2939, 0.5834, 0.5711], ["Al", 0.0663, 0.8746, 0.2172], ["Al", 0.3749, 0.6024, 0.3568], ["N", 0.4661, 0.9765, 0.2834], ["O", 0.2802, 0.5097, 0.858], ["Al", 0.3646, 0.3985, 0.7776], ["Al", 0.2312, 0.9267, 0.6784], ["O", 0.3353, 0.2636, 0.8449], ["O", 0.5234, 0.8115, 0.4762], ["Al", 0.9571, 0.2159, 0.024], ["Al", 0.7892, 0.4303, 0.1277], ["O", 0.1031, 0.3762, 0.9162], ["O", 0.8328, 0.5806, 0.1146], ["O", 0.9111, 0.8829, 0.188], ["Al", 0.1077, 0.8337, 0.9357], ["Al", 0.9594, 0.4138, 0.447], ["Al", 0.7259, 0.7564, 0.8051], ["O", 0.2247, 0.8565, 0.8328], ["Al", 0.3649, 0.9285, 0.1701], ["Al", 0.0454, 0.394, 0.1962], ["Al", 0.7393, 0.8492, 0.5624], ["N", 0.4563, 0.5771, 0.4878], ["Al", 0.565, 0.6719, 0.5523], ["O", 0.3407, 0.1796, 0.3277], ["O", 0.4687, 0.7003, 0.2709], ["Al", 0.3068, 0.4483, 0.1485], ["O", 0.3121, 0.0617, 0.1101], ["O", 0.6037, 0.4907, 0.6203], ["Al", 0.1488, 0.5421, 0.3793], ["N", 0.2399, 0.6686, 0.4125], ["O", 0.8749, 0.0847, 0.0031], ["Al", 0.2479, 0.6947, 0.8223], ["O", 0.1216, 0.2803, 0.2634], ["Al", 0.83, 0.0986, 0.4484], ["Al", 0.1623, 0.6347, 0.0911], ["O", 0.1798, 0.2379, 0.4679], ["Al", 0.1529, 0.0616, 0.1142], ["Al", 0.9962, 0.9111, 0.4938], ["N", 0.0772, 0.9132, 0.6354], ["N", 0.7296, 0.1364, 0.3118], ["O", 0.7275, 0.1324, 0.5694], ["Al", 0.3738, 0.045, 0.3973], ["O", 0.8494, 0.6986, 0.3335], ["N", 0.839, 0.4854, 0.5327], ["O", 0.5364, 0.2003, 0.2073], ["O", 0.4734, 0.0665, 0.5111], ["Al", 0.185, 0.3419, 0.5836], ["O", 0.1507, 0.4791, 0.1133], ["N", 0.8038, 0.8553, 0.7088], ["O", 0.0691, 0.8503, 0.374], ["N", 0.1044, 0.4695, 0.5202], ["O", 0.5806, 0.7042, 0.7099], ["O", 0.4583, 0.8435, 0.0743], ["Al", 0.8354, 0.2563, 0.2683], ["Al", 0.3871, 0.1813, 0.1798], ["O", 0.4317, 0.4521, 0.0545], ["N", 0.2961, 0.4571, 0.3129], ["Al", 0.2206, 0.8226, 0.3872], ["Al", 0.5831, 0.0944, 0.9351], ["Al", 0.5521, 0.3892, 0.9848], ["O", 0.2469, 0.8564, 0.235], ["O", 0.3161, 0.6224, 0.1123], ["O", 0.0603, 0.7081, 0.1774], ["Al", 0.9521, 0.9103, 0.7392], ["Al", 0.8525, 0.1262, 0.8569], ["O", 0.9667, 0.6891, 0.5581], ["O", 0.3909, 0.7027, 0.876], ["O", 0.1022, 0.1687, 0.0226], ["O", 0.0921, 0.2708, 0.6852], ["O", 0.513, 0.2026, 0.6956], ["Mg", 0.2241, 0.273, 0.9702], ["N", 0.9215, 0.2618, 0.3998], ["Mg", 0.634, 0.2788, 0.79], ["Mg", 0.4089, 0.8715, 0.8488], ["O", 0.6986, 0.1018, 0.8258], ["Al", 0.4215, 0.5631, 0.9354], ["Al", 0.5372, 0.8343, 0.3241], ["O", 0.1888, 0.6471, 0.6888], ["N", 0.1336, 0.671, 0.9394], ["Al", 0.6171, 0.0446, 0.2271], ["N", 0.0031, 0.5047, 0.3066], ["N", 0.7214, 0.7921, 0.9689], ["Al", 0.713, 0.3929, 0.5608], ["O", 0.9089, 0.2672, 0.8817], ["Al", 0.9344, 0.6296, 0.2269], ["Al", 0.8126, 0.8512, 0.3022], ["Al", 0.0602, 0.1694, 0.3685], ["N", 0.9964, 0.4997, 0.7579], ["N", 0.6665, 0.8703, 0.2355], ["Al", 0.8474, 0.6379, 0.4793], ["N", 0.3357, 0.4008, 0.6198], ["N", 0.8306, 0.9223, 0.4509], ["O", 0.3054, 0.2934, 0.1214], ["O", 0.7199, 0.3695, 0.2537], ["O", 0.6251, 0.9442, 0.627], ["Al", 0.1134, 0.5227, 0.8752]]}, "structure_after_r2scan": {"lattice_angstrom": [[11.391, -0.16, 0.028], [-0.16, 11.428, -0.06], [0.028, -0.06, 11.565]], "sites_fractional": [["Al", 0.4769, 0.427, 0.5411], ["Al", 0.0556, 0.5854, 0.6281], ["Al", 0.6276, 0.8641, 0.0748], ["O", 0.7595, 0.3615, 0.7089], ["O", 0.5762, 0.2454, 0.9505], ["Al", 0.8389, 0.4997, 0.7295], ["Al", 0.4521, 0.6947, 0.1216], ["Al", 0.3849, 0.1402, 0.7708], ["Al", 0.0112, 0.3364, 0.7928], ["O", 0.2938, 0.9355, 0.4634], ["O", 0.5534, 0.6337, 0.0282], ["Al", 0.5777, 0.1714, 0.5603], ["O", 0.686, 0.4519, 0.0189], ["N", 0.506, 0.4612, 0.84], ["O", 0.1149, 0.9174, 0.0644], ["N", 0.5856, 0.3129, 0.4759], ["N", 0.9092, 0.3213, 0.1344], ["O", 0.3774, 0.8717, 0.6723], ["Al", 0.4784, 0.9233, 0.5712], ["O", 0.6172, 0.0216, 0.0649], ["Al", 0.6033, 0.5588, 0.7597], ["O", 0.9734, 0.8681, 0.8829], ["Al", 0.7154, 0.6195, 0.9944], ["N", 0.909, 0.0665, 0.7281], ["O", 0.9988, 0.0729, 0.4762], ["Al", 0.6216, 0.267, 0.3221], ["Mg", 0.8773, 0.9068, 0.0229], ["N", 0.7484, 0.5961, 0.8254], ["O", 0.091, 0.0536, 0.2525], ["Al", 0.2522, 0.3039, 0.3391], ["O", 0.4563, 0.0371, 0.8662], ["Mg", 0.0685, 0.1043, 0.6429], ["O", 0.2607, 0.076, 0.704], ["Al", 0.7502, 0.0253, 0.691], ["O", 0.7134, 0.7015, 0.5193], ["Mg", 0.2938, 0.583, 0.5716], ["Al", 0.0698, 0.8739, 0.2187], ["Al", 0.3761, 0.6027, 0.3592], ["N", 0.4674, 0.9764, 0.2832], ["O", 0.2781, 0.5106, 0.8563], ["Al", 0.3632, 0.3991, 0.7777], ["Al", 0.2291, 0.925, 0.6813], ["O", 0.3348, 0.2644, 0.8467], ["O", 0.5274, 0.8116, 0.4749], ["Al", 0.9571, 0.2175, 0.023], ["Al", 0.7871, 0.4302, 0.1275], ["O", 0.1005, 0.3735, 0.9129], ["O", 0.8333, 0.5818, 0.1167], ["O", 0.9138, 0.8798, 0.1897], ["Al", 0.1076, 0.8323, 0.9348], ["Al", 0.9585, 0.4131, 0.4463], ["Al", 0.7269, 0.7591, 0.806], ["O", 0.2254, 0.8556, 0.8323], ["Al", 0.3648, 0.9275, 0.1702], ["Al", 0.0441, 0.3939, 0.1975], ["Al", 0.7349, 0.8501, 0.5613], ["N", 0.4567, 0.5742, 0.4874], ["Al", 0.5646, 0.671, 0.5537], ["O", 0.3415, 0.1796, 0.3265], ["O", 0.4689, 0.6991, 0.2715], ["Al", 0.3058, 0.4494, 0.1483], ["O", 0.3134, 0.0599, 0.1109], ["O", 0.6034, 0.4914, 0.6213], ["Al", 0.1498, 0.5416, 0.3791], ["N", 0.2418, 0.6692, 0.4149], ["O", 0.8758, 0.0818, 0.0039], ["Al", 0.2489, 0.6937, 0.8232], ["O", 0.1187, 0.2822, 0.2644], ["Al", 0.8311, 0.1026, 0.4481], ["Al", 0.1616, 0.6336, 0.0896], ["O", 0.181, 0.2406, 0.4643], ["Al", 0.1531, 0.0626, 0.1138], ["Al", 0.9959, 0.914, 0.4932], ["N", 0.0762, 0.9136, 0.6338], ["N", 0.7272, 0.1366, 0.3137], ["O", 0.7304, 0.1351, 0.5711], ["Al", 0.3756, 0.0466, 0.3955], ["O", 0.8492, 0.6982, 0.3358], ["N", 0.8389, 0.4843, 0.5299], ["O", 0.5376, 0.2019, 0.207], ["O", 0.4757, 0.0673, 0.5084], ["Al", 0.1845, 0.3428, 0.5813], ["O", 0.1495, 0.4769, 0.1121], ["N", 0.8008, 0.8575, 0.7061], ["O", 0.0688, 0.8504, 0.375], ["N", 0.1053, 0.4695, 0.5193], ["O", 0.5798, 0.7042, 0.71], ["O", 0.4592, 0.8425, 0.0779], ["Al", 0.8342, 0.2563, 0.2676], ["Al", 0.388, 0.1822, 0.1796], ["O", 0.4263, 0.4498, 0.0494], ["N", 0.2957, 0.4596, 0.3109], ["Al", 0.22, 0.8214, 0.3876], ["Al", 0.5823, 0.0942, 0.9371], ["Al", 0.5487, 0.3902, 0.9807], ["O", 0.2444, 0.8557, 0.2357], ["O", 0.3163, 0.6218, 0.1061], ["O", 0.0624, 0.7064, 0.1786], ["Al", 0.9515, 0.9108, 0.7384], ["Al", 0.8533, 0.1204, 0.8595], ["O", 0.9678, 0.6864, 0.5602], ["O", 0.3926, 0.7044, 0.8753], ["O", 0.1021, 0.1694, 0.025], ["O", 0.0904, 0.2721, 0.6823], ["O", 0.5145, 0.2025, 0.6967], ["Mg", 0.2239, 0.2779, 0.9723], ["N", 0.9203, 0.2587, 0.3986], ["Mg", 0.6408, 0.2729, 0.7921], ["Mg", 0.4131, 0.8708, 0.8403], ["O", 0.6983, 0.0995, 0.8275], ["Al", 0.4196, 0.5658, 0.9364], ["Al", 0.538, 0.8352, 0.3237], ["O", 0.19, 0.6466, 0.6897], ["N", 0.132, 0.6698, 0.9394], ["Al", 0.617, 0.0449, 0.2262], ["N", 0.0025, 0.5042, 0.3078], ["N", 0.7232, 0.7937, 0.9688], ["Al", 0.7113, 0.3938, 0.5627], ["O", 0.9047, 0.2653, 0.8828], ["Al", 0.9345, 0.6296, 0.2301], ["Al", 0.8125, 0.8506, 0.3025], ["Al", 0.0607, 0.1698, 0.3681], ["N", 0.9963, 0.4978, 0.7573], ["N", 0.6674, 0.8716, 0.2336], ["Al", 0.8473, 0.6376, 0.4801], ["N", 0.3353, 0.4007, 0.6217], ["N", 0.829, 0.924, 0.4505], ["O", 0.3032, 0.292, 0.1268], ["O", 0.7214, 0.3703, 0.2556], ["O", 0.6221, 0.9462, 0.6271], ["Al", 0.1132, 0.5205, 0.8736]]}, "run_times": ["r²SCAN and HSE06 on the channel's crystal in our DFT code (4 atoms): 11 s on 16 vCPUs (Intel Xeon).", "melt, quench and vibrations of the glass with PET-MAD, 6 runs (131 atoms): 2,316 to 3,597 s each on 4 vCPUs (AMD EPYC).", "r²SCAN relaxation of the glass in our DFT code, 6 runs (131 atoms): 83 to 249 s each on 16 vCPUs (AMD EPYC, Intel Xeon).", "levels of the glass in our DFT code, once with HSE06 and twice with dielectric-dependent PBE0, 6 runs (131 atoms): 194 to 344 s each on 16 vCPUs (AMD EPYC, Intel Xeon).", "melt and quench of the insulator on the channel with PET-MAD, 10 runs (314 atoms): 769 to 3,253 s each on 16 vCPUs (AMD EPYC, Intel Xeon).", "r²SCAN relaxation of the stack in our DFT code, 10 runs (404 atoms): 302 to 786 s each on 16 vCPUs (AMD EPYC, Intel Xeon)."]}